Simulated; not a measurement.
{"step": "CH2CHCHC* → CHCHCHC* + H*", "face": "Ru(0001)", "about": "Part of a network of reactions for the thermal atomic layer deposition of Ru on itself. The slab was cut from the crystal at rev-vdW-DF2's lattice (a = 2.711, c = 4.276 Å), and is 6.4 Å thick, with its lowest 50% of atoms held. In rev-vdW-DF2's tests of this slab with Cl, CO and an adatom, a finer k-mesh than the energies' moved an energy of adsorption by up to 0.01 eV (0.5%), a wider cell (where the site was the same) by 0.01 eV (0.6%), and more held layers by 0.07 eV (3.3%), where the percentages are of those energies' mean size.", "method": "Plane-wave PAW DFT in our DFT code. rev-vdW-DF2 made the structures and vibrations, from starts that learned potentials proposed, and r²SCAN+rVV10, optB88-vdW and RPBE are single points on those structures. optB88-vdW is close kin to rev-vdW-DF2, so their agreement shows little, and RPBE has no dispersion, so it binds large fragments too weakly. A star marks what is adsorbed. Each fragment is alone in its cell on a clean face, where a film that grows is crowded and rough. Energies are electronic, with no zero-point energy unless they say so. The slab is Ru64, with its lowest 32 atoms held, in a cell of 1.02 nm² by 22.5 Å, with a dipole correction. Its k-mesh is 2×2 shifted for structures and 3×3 shifted for energies, which are extrapolated from a Gaussian smearing of 0.2 eV. Each energy had a search for lower electronic states. rev-vdW-DF2's also tested for a magnet, and the other methods have spin only where it found one. Wavenumbers are with the slab held still, so by the reduced mass the stretch of a bond to one of its atoms is too low, by up to about half where that atom is much the lighter. Reactants and products are each at their lowest found, and apart, from runs that aren't among those timed here. Atoms count as bonded within 1.22 times the sum of their covalent radii plus 0.1 Å, and hollows of different stacking aren't told apart.", "search": "The learned potential PET-MAD began 18 scans and 40 guesses with the bonds half made, and refined the lowest, which it also tried at 24 other places. Another learned potential climbed from 32 copies of the lowest tops. DFT tried 2 of the lowest paths, and a lower one may exist. Moves between sites and conformers are taken to be faster than the step. One calculator jumped between all these structures, which is the likely cause of any warning on its trajectory's energy.", "known_errors": ["Against 15 barriers of small molecules on Ru, Rh, Ir and NiAl, derived from measurements (three are those of functionals that match molecular beams, one of them RPBE), the mean absolute error was 0.41 eV (46% of the mean size) in rev-vdW-DF2, 0.50 (55%) in r²SCAN+rVV10, 0.35 (39%) in optB88-vdW and 0.16 (18%) in RPBE. On average rev-vdW-DF2 put the 7 from the gas 0.56 eV (77%) too low, the 5 splittings on the surface 0.29 eV (31%) too low and the 3 recombinations 0.28 eV (22%) too high. In rev-vdW-DF2, 29 differences between them of over 0.2 eV (0.87 on average) were 58% off, and 86% had the right sign. So rev-vdW-DF2 missed our pass mark (0.2 eV and 25%, with differences under 50% off and 85% right in sign). RPBE met it. Trends between faces are barely tested. No measured case had a halogen, a precursor or a large ligand, or was on Mo or a silicide.", "A random 162 steps were searched again on PET-MAD alone, about three times as hard and from another seed. In rev-vdW-DF2 its top was over 0.1 eV lower (about 14% of a typical barrier) in 24, and that much higher in 11. Only 10 of the lower ones were converged saddles that lead to the products, and those were at most 0.5 eV lower.", "As a test of the program alone, VASP made r²SCAN+rVV10 single points on the same structures for 1099 steps of smaller fragments without spin. Its barriers differed from our DFT code's by a mean 0.004 eV (0.6% of their mean size), and by at most 0.03."], "outcome": "The top is a saddle that was converged on DFT's forces, with a negative curvature along its mode. DFT relaxations from its two sides gave the structures before and after it. Those could stop at 0.05 eV/Å, so either may be a shelf and no true minimum.", "top_above_the_reactants_eV": {"rev-vdW-DF2": 0.27, "r²SCAN+rVV10": 0.24, "optB88-vdW": 0.43, "RPBE": 0.42, "range": "0.19 eV, 56% of their mean size (0.19 eV without RPBE)"}, "reaction_energy_eV": {"rev-vdW-DF2": -0.47, "r²SCAN+rVV10": -0.54, "optB88-vdW": -0.31, "RPBE": -0.32, "range": "0.23 eV, 56% of their mean size (0.23 eV without RPBE)", "signs": "agree"}, "rates": {"about": "By transition-state theory, at kT/h over the highest in free energy of the top and the two sides, with no tunnelling, diffusion or count of equivalent paths. Where two fragments meet, a constant is per site, and is to be multiplied by both coverages. The adsorbate's atoms vibrate harmonically on a rigid slab, with imaginary modes and those under 50 cm⁻¹ raised to that, which understates the entropy of what is loosely bound.", "°C": [200, 300, 400], "forward": {"rev-vdW-DF2_zero_point_change_to_the_top_eV": -0.15, "rev-vdW-DF2_prefactor_over_the_top_at_300_°C_per_s": "2.5e+12", "log10_rate_constant_per_s": {"rev-vdW-DF2": [11.1, 11.3, 11.5], "r²SCAN+rVV10": [11.4, 11.6, 11.8], "optB88-vdW": [9.5, 10.0, 10.4], "RPBE": [9.5, 10.1, 10.5], "range": [1.9, 1.6, 1.4], "range_without_RPBE": [1.9, 1.6, 1.4]}}, "backward": {"rev-vdW-DF2_zero_point_change_to_the_top_eV": 0.02, "rev-vdW-DF2_prefactor_over_the_top_at_300_°C_per_s": "9.4e+12", "log10_rate_constant_per_s": {"rev-vdW-DF2": [4.8, 6.2, 7.3], "r²SCAN+rVV10": [4.4, 5.9, 7.0], "optB88-vdW": [4.9, 6.3, 7.3], "RPBE": [4.9, 6.4, 7.4], "range": [0.5, 0.5, 0.4], "range_without_RPBE": [0.5, 0.4, 0.3]}}}, "in_rev-vdW-DF2": {"apart": {"CH2CHCHC*": "C to 3 Ru; C to 1 Ru (×3)", "CHCHCHC*": "C to 3 Ru (×2); C to 1 Ru (×2)", "H*": "H to 3 Ru"}, "along_the_path": {"before": {"eV_against_the_top_on_the_structures_mesh": -0.16, "parting_C6–H8_Å": 1.15, "bonded": "C to 3 Ru; C to 1 Ru (×2); C to 2 Ru; H to 1 Ru"}, "top": {"eV_against_the_top_on_the_structures_mesh": 0.0, "parting_C6–H8_Å": 1.5, "bonded": "C to 3 Ru (×2); C to 1 Ru (×2); H to 1 Ru"}, "after": {"eV_against_the_top_on_the_structures_mesh": -0.56, "parting_C6–H8_Å": 2.8, "bonded": "C to 3 Ru (×2); C to 1 Ru (×2); H to 3 Ru"}}, "at_the_top": {"bonds_to_the_slab_Å": {"C1–Ru(s)": [1.98, 2.05, 2.06], "C2–Ru(s)": [2.26], "C4–Ru(s)": [2.35], "C6–Ru(s)": [2.11, 2.17, 2.33], "H8–Ru(s)": [1.67]}, "own_bonds_Å": {"C1–C2": 1.43, "C2–H3": 1.09, "C2–C4": 1.46, "C4–H5": 1.09, "C4–C6": 1.44, "C6–H7": 1.12}, "bader_charge_e": -0.83, "bader_charges_e": {"C1": -0.49, "C2": -0.08, "H3": 0.06, "C4": -0.07, "H5": 0.06, "C6": -0.36, "H7": 0.05, "H8": -0.01}, "work_function_eV": {"clean": 5.3, "with_it": 4.67}, "d_band_centre_of_the_bonded_atoms_when_clean_eV": -1.46, "largest_move_of_a_slab_atom_Å": 0.17, "wavenumbers_cm-1": "787i 176 223 321 354 436 505 510 551 629 746 762 806 899 940 1046 1122 1164 1294 1332 1808 2721 3053 3066", "structure_Å": "C1 0.00 0.00 1.29; C2 1.14 -0.08 2.15; H3 1.29 -0.89 2.87; C4 1.93 1.14 2.25; H5 2.70 1.24 3.01; C6 1.36 2.31 1.61; H7 1.53 3.30 2.11; H8 -0.13 2.29 1.72; Ru(s) -1.39 -0.76 0.10; Ru(s) 1.43 -0.75 0.01; Ru(s) -0.04 1.71 0.15; Ru(s) 2.75 1.62 0.10; Ru(s) 1.38 4.01 0.02"}}, "run_times": ["a search for a fragment's poses with the learned potential PET-MAD (72 atoms): 171 s on 16 vCPUs (AMD EPYC).", "a search for a step's saddles with the learned potential PET-MAD (72 atoms): 381 s on 16 vCPUs (AMD EPYC).", "rev-vdW-DF2 search for a saddle and its ends in our DFT code, with the learned potential PET-MAD choosing the steps (72 atoms): 364 s on 16 vCPUs (AMD EPYC).", "rev-vdW-DF2 relaxation of a slab in our DFT code (64 atoms): 29 s on 16 vCPUs (AMD EPYC).", "rev-vdW-DF2 single point on a slab in our DFT code, with a search for lower electronic states, 3 runs (64 to 72 atoms): 16 to 310 s each on 16 vCPUs (AMD EPYC).", "r²SCAN+rVV10 single point on a slab in our DFT code, with a search for lower electronic states, 2 runs (64 to 72 atoms): 98 to 130 s each on 16 vCPUs (AMD EPYC).", "optB88-vdW single point on a slab in our DFT code, with a search for lower electronic states, 2 runs (64 to 72 atoms): 32 to 54 s each on 16 vCPUs (AMD EPYC).", "RPBE single point on a slab in our DFT code, with a search for lower electronic states, 2 runs (64 to 72 atoms): 24 to 34 s each on 16 vCPUs (AMD EPYC).", "searches for saddles and their ends with a learned potential, and not DFT (72 atoms): 9 s on one shared H100.", "rev-vdW-DF2 force constants of an adsorbate by finite differences in our DFT code, 2 runs (72 atoms): 257 to 322 s each on 16 vCPUs (AMD EPYC)."]}